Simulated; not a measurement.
{"film": "amorphous In–Ga–Zn oxide (In:Ga:Zn = 2:3:1)", "defect": "two H in an oxygen vacancy", "method": "Plane-wave PAW DFT in VASP 6.6.1, with the potentials In_d, Ga_d_GW, Zn, O and H, at 450 eV, in a periodic amorphous cell of about 72 metal atoms, made self-consistent at the one k-point (¼, ¼, ¼). Each run begins with a rough one in PBEsol, which in a charged cell gives a BRMIX warning, as it starts from neutral atoms. Every run is a single point at a structure that r²SCAN relaxed in our DFT code, in a cell that a learned potential had quenched. A defect's structure is a minimum from a search about one site. It needn't be the lowest there, nor its charge the stable one. The cell has one defect for about 100 O, and a uniform background cancels any charge. Its O are matched to the perfect film's by the least movement, which also names any vacant site, and a distance from the defect is from the nearest of that site and its H. r²SCAN and LAK are meta-GGAs, and HSE06 is a screened hybrid. A shift is a core electron's binding energy, as XPS sees it, less its element's mean in the perfect cell. An initial-state shift has no hole, and is that of the depth of r²SCAN's 1s level, for the metals too. A shift with the hole comes from the cost in total energy of taking an electron from one atom's O 1s, In 3d, Ga 2p or Zn 2p shell and out of the cell, while the valence electrons relax, without spin, and the atoms and the other core electrons are held. That cost less the 1s level's depth is set against its mean over eight O, or two atoms of that metal, drawn at random from the perfect cell, and the difference is added to the initial-state shift. A defect's cell is aligned with the perfect one on the levels of the half of the atoms that lie furthest from the defect. The atoms described are any hydroxyl's O, the nearest metal to any H on metal and, where electrons are trapped, the nearby metal or pair of metals whose spheres gain most s electrons in r²SCAN. Beside an H, those must also match the metals that hold the electrons in our DFT code. If that leaves no O or no metal, the most changed one is added, which is that within 4 Å whose 1s level the defect moves most, up or down. In, Ga and Zn count as bonded to O within 2.65, 2.35 and 2.5 Å, and to H within 2.45, 2.2 and 2.25, and H to O within 1.3.", "film's_making": "The film is modelled by 8 cubic, periodic and stoichiometric cells of 174 atoms, with no surface and no hydrogen of their own. A learned potential cooled each from a melt, at 10 K/ps from 1,900 to 700 K, at no pressure. r²SCAN relaxed the cells to zero pressure, though a cube keeps a shear stress of about 1 GPa, and aged them: it put a vacancy (neutral, and +2) or a proton at each O, or a hydride beside each metal atom, relaxed, undid that and relaxed again, and kept any form that was over 0.04 eV lower with no O–O or metal–metal bond. A wider search can still find lower ones. A sputtered or ALD film isn't made so, and its structure may differ.", "known_errors": "An initial-state shift can have the wrong sign beside a defect: in our first 450 or so defects, r²SCAN's hole added 0.4 to 1.0 eV at a hydroxyl, and took 0.3 to 1.0 eV from a metal with trapped electrons, 0.2 ± 0.1 from a hydride's metal and 0.1 ± 0.2 from an O beside a vacancy. Beside a charged defect that was alone, with no free carriers, the shifts would be roughly 0.2 eV higher for each positive charge and lower for each negative one, which can be 100% of them, and that isn't added. The few drawn atoms leave the zero of the shifts with a hole unsure by about 0.04 eV, or 8% of a shift of 0.5 eV. In five defects' cells, a cutoff of 600 eV or four k-points moved r²SCAN's shifts by at most 0.01 eV, or 2% of their mean size. Between gases, such shifts were within about 5% of those of PySCF with all electrons, though each metal had only two or three gases. No larger cell was tried, and no second code has repeated a film.", "lab_check": "Against hydroxyls' measured O 1s shifts in eight crystalline hydroxides and oxyhydroxides, r²SCAN's were 14% (0.16 eV) off on average, mostly too small, which passes our bar of 25%. LAK's and HSE06's were 12% off. In amorphous InGaZnO₄, ZnGa₂O₄ and ZnAl₂O₄, seven separations of O 1s from a metal's line, less the same in that metal's own oxide, were 92% (0.23 eV) off in r²SCAN, which misses that bar, though the sources themselves scatter by 0.1 to 0.3 eV. The shifts of metal–metal bonds in GaSe and InSe had the right sign and were 33% too small, but are too few for a test. No shift at a vacancy or a hydride was checked.", "series": "XPS shifts: pairs of H in oxygen vacancies in amorphous In–Ga–Zn oxide (In:Ga:Zn = 2:3:1)", "cell": {"name": "cell 4, site 168", "atoms_with_no_defect": "In24 Ga36 Zn12 O102", "side_Å": 13.04, "film's_density_g/cm³": 5.81}, "charge": "+2", "hydrogen_is": "one H on metal and a hydroxyl", "metals_about_the_vacant_site_in_the_perfect_film": "In2Ga", "atoms_within_4_Å_of_the_defect_or_described_below,_by_their_numbers_in_this_cell,_xyz_in_Å": "the vacant site: -0.38 0.27 -0.36; H 173: 0.00 0.00 0.00; H 174: 0.52 1.87 2.20; O 81: 1.35 2.21 1.82; Ga 50: -0.76 -1.50 -0.18; In 21: 1.62 0.93 0.02; O 104: -0.70 0.54 3.33; O 162: -0.76 3.41 3.05; O 170: -2.09 1.49 0.86; O 126: -2.32 -1.19 -1.05; In 7: -2.67 1.12 -1.09; In 18: 0.89 4.41 2.25; Ga 29: -0.93 2.07 4.32; O 140: 0.50 -2.52 -0.93; O 141: -1.31 -1.80 1.62; O 114: 1.24 2.28 -1.45; In 10: 3.09 1.17 3.12; O 72: -1.46 1.52 -2.68; Ga 30: 0.36 1.50 -2.91; Zn 64: -2.20 0.09 2.12; O 100: 2.98 0.14 1.26; O 148: 2.86 -0.66 -1.31; O 82: 0.82 -0.23 -3.35; In 19: -2.24 3.49 1.53; O 132: 2.00 -0.51 3.91; Zn 61: 1.61 -1.77 -2.38; O 105: -0.65 4.73 0.70; In 16: 0.07 -1.36 3.55; O 165: 0.08 2.56 5.73; O 139: 1.80 4.62 4.31; O 103: 3.99 3.07 2.95; O 87: 3.03 2.10 5.17", "atoms": [{"line": "O 1s of atom 81", "is": "a hydroxyl's O", "neighbours_(and_how_many_O_each_metal_has)": "In at 2.23 Å (4 O), In at 2.28 Å (6 O), In at 2.40 Å (6 O); H at 0.978 Å", "from_the_defect_Å": 0.98, "in_the_perfect_film": "In at 2.02 Å (4 O), In at 2.08 Å (6 O), In at 2.18 Å (6 O)", "moved_from_there_Å": 0.36, "initial-state_shift_in_r²SCAN_eV": 0.98, "of_which_the_change_from_the_perfect_film_eV": 1.38, "shift_with_the_hole_eV": {"r²SCAN": 1.41, "LAK": 1.58, "HSE06": 1.44}}, {"line": "Ga 2p of atom 50", "is": "the nearest metal to an H on metal", "neighbours": "O at 1.79, 1.81 and 1.90 Å; H at 1.69 Å; nearest metal Ga at 3.11 Å", "from_the_defect_Å": 1.69, "in_the_perfect_film": "O at 1.79, 1.82, 1.83 and 1.95 Å; nearest metal Ga at 3.13 Å", "moved_from_there_Å": 0.09, "initial-state_shift_in_r²SCAN_eV": 0.71, "of_which_the_change_from_the_perfect_film_eV": 0.84, "shift_with_the_hole_eV": {"r²SCAN": 0.56, "LAK": 0.53, "HSE06": 0.59}}], "other_atoms_within_4_Å": {"columns": "the atom (and its neighbours), its distance from the defect in Å, its initial-state shift in r²SCAN, and the change in that from the perfect film, in eV", "rows": ["In 21 (4 O and 1 H, was 4 O) 1.87 0.93 0.95", "O 104 (InGaZn) 2.13 0.09 0.15", "O 162 (In2Ga) 2.17 -0.30 0.13", "O 170 (In2Zn) 2.43 0.10 0.47", "O 126 (InGa2) 2.52 0.20 0.49", "In 7 (5 O, was 6 O) 2.55 -0.04 0.14", "In 18 (6 O) 2.56 0.17 0.39", "Ga 29 (4 O) 2.57 -0.20 0.05", "O 140 (GaZn2) 2.73 0.16 0.23", "O 141 (InGa2Zn) 2.76 1.22 0.17", "O 114 (InGa2) 2.81 0.90 0.39", "In 10 (6 O) 2.82 0.01 0.18", "O 72 (InGaZn) 2.85 -0.11 0.23", "Ga 30 (4 O) 2.93 0.03 0.09", "Zn 64 (4 O) 3.05 0.39 0.26", "O 100 (In2Ga) 3.16 0.02 0.27", "O 148 (InGaZn2, was GaZn2) 3.22 0.33 0.97", "O 82 (Ga2Zn) 3.26 0.19 0.15", "In 19 (5 O) 3.27 0.25 0.19", "O 132 (In2Ga) 3.29 -0.13 0.06", "Zn 61 (4 O) 3.38 0.02 0.41", "O 105 (In2GaZn) 3.43 0.43 0.02", "In 16 (5 O) 3.53 0.20 0.01", "O 165 (InGaZn) 3.62 -0.26 0.02", "O 139 (InGa2Zn) 3.69 0.03 0.06", "O 103 (InGa2) 3.75 -0.40 0.14", "O 87 (In3Ga) 3.90 -0.04 0.10"]}, "initial-state_shifts_in_r²SCAN_of_the_cell's_100_O_other_than_a_hydroxyl's": {"mean_change_from_the_perfect_film_of_the_17_within_4_Å_eV": 0.24, "greatest_eV": {"here": 1.22, "at_the_same_sites_in_the_perfect_film": 1.05}, "number_over_+0.8_eV": {"here": 3, "at_the_same_sites_in_the_perfect_film": 1}}, "rough_addition_to_the_shifts_beside_the_defect_if_it_were_alone,_with_no_background_or_free_carriers,_as_a_point_charge_in_the_film's_calculated_static_permittivity_eV": 0.4, "mean_seconds_for_one_hole_on_16_vCPUs,_with_the_last_two_starting_from_r²SCAN's_orbitals": {"the start in PBEsol": 234, "r²SCAN": 367, "LAK": 461, "HSE06": 2646}, "run_times": ["r²SCAN ground state, with core levels and field gradients, in VASP, 2 runs (174 to 175 atoms): 651 to 665 s each on 16 vCPUs (AMD EPYC, Intel Xeon).", "single points with a core hole in r²SCAN, then LAK, then HSE06, in VASP, 2 runs (175 atoms): 3,616 to 3,802 s each on 16 vCPUs (AMD EPYC).", "LAK ground state, with core levels and field gradients, in VASP (175 atoms): 953 s on 16 vCPUs (AMD EPYC).", "HSE06 ground state, with core levels and field gradients, in VASP (175 atoms): 3,103 s on 16 vCPUs (AMD EPYC)."]}